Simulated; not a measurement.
{"formula": "Cs2C2", "space_group": "P-62m", "property": "Bader charges", "method": {"name": "r²SCAN, with Bader's analysis of the density", "program": "our DFT code", "known_error": "In our tests on over 100 crystals, our DFT code's and VASP's mean charges of an element differed by 0.01 e in the median, and by about 0.3 e at most, in perchlorates, where our DFT code's match a calculation with all the electrons."}, "notes": ["A Bader charge is not an oxidation state: in a salt it's usually smaller, and in an alloy it also counts how the atoms share the space.", "Our own script averages the atoms' charges, and gives any maximum of the density on a bond between two like atoms of a non-metal or metalloid to those atoms.", "The remaining notes are on the crystal's structure and ground state.", "The gap in r²SCAN is typically 20 to 30% too narrow, by our tests."], "caution": "The crystal's structure or ground state is in some doubt; see the notes after the results.", "structure": {"cell": {"a": 8.611, "c": 5.965}, "sites": [["Cs", "3f", 0.2667, 0, 0], ["Cs", "3g", 0.5987, 0, 0.5], ["C", "2e", 0, 0, 0.3944], ["C", "4h", "1/3", "2/3", 0.1057]], "relaxed_in": "r²SCAN", "starting_structure": "a calculated one from the Open Quantum Materials Database"}, "values": {"mean_charges_e": {"Cs": 0.8, "C": -0.8}, "mean_basin_volumes_Å3": {"Cs": 40.1, "C": 23.6}}, "ground_state": {"method": "r²SCAN", "program": "our DFT code", "energy_above_hull_meV_per_atom": 237, "magnetic_order": "none"}, "notes_on_the_results": {"notes": ["The remaining notes are on the crystal's structure and ground state.", "Another structure of this formula, one from the Materials Project in space group Pnma, lies 9 meV per atom below the crystal."]}, "run_times": {"this_property": ["Our DFT code, r²SCAN single point with Bader charges (12 atoms, 175 k-points): 21 s on 4 vCPUs (AMD EPYC)."]}}